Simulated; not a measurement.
{"formula": "CdSe", "space_group": "P6_3mc", "property": "point defect", "of": {"defect": "Cr on Cd's site"}, "method": {"name": "r²SCAN+rVV10 supercell at one k-point, searched from several starting structures in PBEsol, corrected for its size, and set against HSE06's band edges, with the energies of the states that are stable or nearly so from a larger supercell of 96 atoms", "program": "VASP 6.6.1, with our DFT code for the band edges and the permittivity, and pydefect 0.10.1 for the correction", "known_error": "Twenty-nine levels of Ti to Cu, nearly all in tetrahedral semiconductors, were 0.2 eV from measured ones on average, but both in gaps of over 3.5 eV were 0.8 too high; formation energies were 0.5 eV off for Schottky and Frenkel pairs, nearly all in halides, and a like calculation of neutral oxygen vacancies was 0.8 eV off; those tests had no larger supercell. This method failed a later check on 3d metals on a host atom's site, though it would have passed without the cases in Ge. It missed 8 of 35 measured levels, and we allowed at most a fifth. With each missed one put at a band edge, it was off by 19% of the gap on average, and a guess of mid-gap by 23%. That leaves out 10 more, which it hadn't been run for. Of the 19 in hosts other than Ge it missed 1, and was off by 10%, against that guess's 24%."}, "notes": ["Charges from +4 to −2 were calculated, in a supercell of 48 atoms whose images lie 11.1 Å apart. There, at one mean-value k-point, away from Γ, VASP relaxed 42 defect structures with PBEsol, and then, with r²SCAN+rVV10, the best at each charge that the defect held. A relaxation stops, often at its first step in the second functional, once it is predicted to gain under 4 meV more in the first or 8 meV in the second, and that gain is counted. One that runs out of steps may have up to 50 meV left. The size correction (after Kumagai and Oba) uses a static permittivity of 9.4 to 9.9 by axis."], "caution": "Some of these results are doubtful; see the notes after them.", "structure": {"cell": {"a": 4.317, "c": 7.042}, "sites": [["Cd", "2b", "1/3", "2/3", 0], ["Se", "2b", "1/3", "2/3", 0.3757]], "relaxed_in": "r²SCAN+rVV10", "starting_structure": "a measured one from the Crystallography Open Database"}, "values": {"host_band_gap_eV": 1.58, "stable_charges": [2, 1, 0], "transition_levels": [{"charges": "+2/+1", "above_valence_band_eV": 0.11, "below_conduction_band_eV": 1.48}, {"charges": "+1/0", "above_valence_band_eV": 0.73, "below_conduction_band_eV": 0.85}], "formation_energy_with_fermi_level_at_valence_band_top_eV": {"+2": 0.06, "+1": 0.17, "0": 0.9, "-1": 2.7}, "formation_energy_with_fermi_level_in_mid_gap_eV": 0.9, "growth_for_these_energies": {"favours_the_defect": "most", "chemical_potentials_from_elements_at_0_K_eV": {"Cr": 0.0, "Cd": 0.0}, "in_equilibrium_with": ["elemental Cr", "solid CdCr₂Se₄ from the Materials Project"]}, "unpaired_electrons": {"+2": 2, "+1": 3, "0": 4}, "capture_of_a_carrier": {"charge_before": 1, "captures": "electron", "zero_phonon_line_eV": 0.85, "relaxation_energy_eV": 0.29, "mean_phonon_energy_meV": 21, "huang_rhys_factor": 14.3, "classical_barrier_to_nonradiative_capture_eV": 0.27, "emission_peak_if_radiative_eV": 0.56, "emission_width_at_300_K_eV": 0.3}}, "measured": ["Measured on CdSe (P63mc): defect level above the valence band 0.64 eV (for Cr, single donor (0/+)).", "Measured on CdSe (P63mc): defect level above the valence band 0.64 eV (for Cr, donor (0/+), substitutional on cation site).", "Measured on CdSe (phase not stated): defect level below the conduction band 1.25 eV (for Cr, 80 K, deep donor, ionization of Cr2+).", "Measured on CdSe (phase not stated): defect level below the conduction band 1.25 eV (for Cr, 80 K, deep donor, Cr2+(d4) ionisation)."], "ground_state": {"method": "r²SCAN+rVV10", "program": "our DFT code", "energy_above_hull_meV_per_atom": 0, "magnetic_order": "none"}, "notes_on_the_results": {"notes": ["Aligned by the mean electrostatic potential, HSE06's valence-band top lies 0.27 eV below r²SCAN+rVV10's, and its conduction-band bottom 0.24 eV above r²SCAN+rVV10's, whose gap is 1.07 eV with the supercell's settings. Unless it is said below, a deep level stays put while those edges move, so its depth changes by that edge's shift.", "With r²SCAN+rVV10, VASP also relaxed the states that are stable or nearly so in a larger supercell, of 96 atoms whose images lie 14.1 Å apart, and corrected them likewise. That changed their energies by 0.00 eV at +2, +0.10 eV at +1, +0.06 eV at 0 and −0.05 eV at −1. The results include those changes, while the structures, the relaxation that follows a capture and any other state's energy are the first cell's. Counting from the valence-band top, the first cell alone gave (+2/+1) at 0.01 eV; (+1/0) at 0.77 eV.", "No negative state was found to be stable in the gap (though the crossing (0/−1) lies only 0.22 eV inside the conduction band).", "At a charge of +2, with two unpaired electrons and 82% of the atoms' spin on one Cr, it has 4 Se at 2.37 Å, where Cd had 4 Se at 2.64 Å. At a charge of +1, with three unpaired electrons and 89% of the atoms' spin on one Cr, it has 4 Se at 2.45 Å, where Cd had 4 Se at 2.64 Å. At a charge of 0, with four unpaired electrons and 94% of the atoms' spin on one Cr, it has 4 Se at 2.53 Å, where Cd had 4 Se at 2.64 Å.", "At a charge of +1 the defect can capture an electron from the conduction-band bottom, which frees 0.85 eV. The atoms then move, by 3.3 amu^½ Å in mass-weighted distance, and give 0.29 eV to phonons, so the emission peaks at 0.56 eV. Of that relaxation, 0.09 eV is the correction for the cell's size, mostly for the ions' polarisation beyond it. The motion and its forces are only those within the cell. By the forces that set off that motion, the phonons' mean energy is 21 meV, and so the Huang–Rhys factor is 14. That makes the band 0.18 eV wide at half its height in the cold, and 0.30 eV at 300 K. The two states' parabolas cross 0.27 eV up, which is the classical barrier to capture without light. Any error in HSE06's gap passes into these energies. Stiff modes rule the phonons' mean energy, so the Huang–Rhys factor is a lower bound. This isn't the light of a transition within Cr's own d or f shells, which wasn't calculated. In our tests in GaN, this method's emission peaks were 0.15 to 0.9 eV too low.", "Where Cr has a partly filled d or f shell, its levels are less sure, since r²SCAN misplaces such a shell. That near the valence-band top, and at so high a charge, (+2/+1) may not lie in the gap at all, given the error of the correction for the cell's size.", "With the Fermi level at the valence-band top, the formation energy is 2.36 eV at a charge of +4. By these runs that charge is never stable, and in a larger cell the defect may not keep it.", "The level (+2/+1) lies inside r²SCAN's own valence band, and would leave the gap if it moved with that edge to HSE06's. Only the nearest neighbours are listed, so longer bonds may be left out.", "The functionals r²SCAN+rVV10, HSE06 and DD-RSH-CAM agree that this defect can turn positive (a donor level), but not on its charges: in r²SCAN+rVV10 it is stable at a charge of +2, +1 and 0; in HSE06 and DD-RSH-CAM at +1 and 0. A level counts here however deep it is, and needn't dope the crystal. The one level that can be compared is (+1/0): r²SCAN+rVV10, HSE06 and DD-RSH-CAM put it 46%, 26% and 5% of the way up their gaps, and differ by 41% of the gap. These results aren't independent: each hybrid starts from r²SCAN+rVV10's structures and spins and tries no other charge, and r²SCAN+rVV10 takes HSE06's band edges.", "Across a series of dopants on Cd's site in this crystal, r²SCAN+rVV10, HSE06 and DD-RSH-CAM agree on the trend of the levels that all three give as values. Among 6 dopants, 11 pairs of those levels have the same charges and lie at least 5% of the gap apart in some functional, and all three put 11 of these pairs in the same order. That leaves out any level that one of them doesn't settle, on which they may agree less. On whether a dopant can turn positive, negative, both or neither anywhere in the gap, they agree for 6 of the 6 whose stable charges all three give.", "The remaining notes are on the crystal's structure and ground state.", "At its size, the gap in r²SCAN+rVV10 is typically 20 to 40% too narrow, by our tests, and can be under half the real one."]}, "run_times": {"this_property": ["Our DFT code, r²SCAN single point, 2 runs (4 atoms): 6 s (108 k-points) and 7 s (486 k-points) on 4 vCPUs (AMD EPYC).", "Our DFT code, r²SCAN single point with band energies, 3 runs (4 atoms): from 5 s (108 k-points, bands at 3 k-points) to 8 s (108 k-points, bands at 64 k-points) on 4 vCPUs (AMD EPYC), summing to 20 s.", "Our DFT code, HSE06 single point (4 atoms, 196 k-points): 13 s on 16 vCPUs (AMD EPYC).", "Our DFT code, r²SCAN DFPT Γ-point phonons, permittivity and Born charges with their ground state (4 atoms, 245 k-points, 700-point k-mesh for the density and further k-points of its own for the field's response): 83 s on 4 vCPUs (AMD EPYC).", "pydefect, finite-size charge corrections, 45 runs: 1 to 4 s each on 4 vCPUs, summing to 1.8 min.", "Its runs, timed or not, include those on the perfect crystal, and any on an element, but not those behind its hull of competing phases."]}}